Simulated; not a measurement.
{"formula": "Hf2Zr2Co2In5", "space_group": "P2/m", "property": "relaxed structure and formation energy", "method": {"name": "r²SCAN", "program": "dft", "known_error": "On magnetic metals in our tests, it missed measured formation enthalpies by 0.08 eV per atom and volumes by 2% on average. Its competing phases and elements may have used any of our builds. Put on one zero, their energies agreed within 0.13 meV per atom in nine of ten, but about one magnetic run in fifty ended in another state."}, "notes": ["A learned potential took the relaxation's first steps, and DFT finished it. No distortion of lower symmetry was looked for, except any that an order of spins or orbitals brings, so the crystal may be unstable against one.", "The values with spin–orbit coupling rest on a further run, with no atom moved and the spins started along c. All the others leave it out.", "The hull is built from a list of measured and predicted phases of these elements, in the same method. Most of those were relaxed by a learned potential and then loosely by DFT, which in a few left the potential's cell as it was.", "In our tests the cohesive energies of 22 transition metals missed by 0.4 eV per atom on average, and a compound carries its elements' errors in proportion.", "The states at the Fermi level are averaged over about 0.1 eV.", "A label such as In1 counts that element's sites, in the structure's order.", "Our list of phases has no other structure of this formula, so none was compared.", "r²SCAN puts the magnetic metals Cr, Fe and Co too low in energy beside many of their compounds, so one that has been made can seem unstable, most of all where that element is among its competing phases. In our tests, the formation energies of CoSb, Co₂P, Zr₂Co, HfCo₂, FeGe, FeSi and Cr₃Si lay about 0.1 to 0.2 eV per atom above measured ones, but those of Pt's alloys with Cr or Fe (CrPt₃, FePt, FePt₃ and Fe₃Pt) lay about as far below.", "r²SCAN can give a metal moments that are too large, or that the real one lacks, and can choose the wrong order."], "values": {"formation_energy_eV_per_atom": -0.383, "energy_above_hull_meV_per_atom": 1, "cohesive_energy_eV_per_atom": 4.52, "band_gap_eV": 0.0, "states_at_fermi_level_per_eV_per_atom": 0.31, "unenhanced_sommerfeld_coefficient_mJ_per_K2_per_mol_of_atoms": 0.73, "density_g_per_cm3": 9.26, "volume_Å3_per_atom": 20.07, "magnetic_order": "antiferromagnetic", "kind_of_order_is_decided_in_this_method": true, "net_moment_μB_per_formula_unit": 0.0, "formation_energy_with_spin_orbit_eV_per_atom": -0.387, "band_gap_with_spin_orbit_eV": 0.0, "states_at_fermi_level_with_spin_orbit_per_eV_per_atom": 0.31, "dimensions_of_bonding": 3, "is_polar": false, "nearest_neighbours_Å": {"Co–Co": 2.6, "Zr–Co": 2.61, "Hf–Co": 2.62, "Co–In": 2.78, "In–In": 2.96}, "neighbours": {"Hf": "4 Co (2 at 2.62 and 2 at 2.66 Å), 6 In (2 at 3.13, 2 at 3.19 and 2 at 3.24 Å) and 3 Hf (2 at 3.24 and 1 at 3.26 Å)", "Zr": "2 Co at 2.61 Å (77° apart), 8 In at 3.05 to 3.18 Å and 2 Zr at 3.24 Å", "Co": "1 Co at 2.60 Å, 2 Zr at 2.61 Å, 4 Hf (2 at 2.62 and 2 at 2.66 Å) and 2 In at 2.78 and 2.88 Å", "In1": "6 In (2 at 2.96, 2 at 3.03 and 2 at 3.24 Å) and 4 Zr at 3.12 Å", "In2": "1 Co at 2.88 Å, 5 In at 3.03 to 3.24 Å, 2 Zr at 3.18 Å and 4 Hf (2 at 3.19 and 2 at 3.24 Å)", "In3": "1 Co at 2.78 Å, 5 In at 2.96 to 3.41 Å, 4 Zr (2 at 3.05 and 2 at 3.17 Å) and 2 Hf at 3.13 Å"}, "shortest_distances_of_other_pairs_Å": {"Hf–Zr": 3.72}, "lowest_mixture_of_other_formulas": [{"formula": "ZrIn2", "space_group": "I4_1/amd", "share_of_atoms": 0.545, "formation_energy_eV_per_atom": -0.4, "structure_is_from": "the Materials Project"}, {"formula": "HfCo", "space_group": "Pm-3m", "share_of_atoms": 0.208, "formation_energy_eV_per_atom": -0.412, "structure_is_from": "the Materials Project"}, {"formula": "Hf4Co2In5", "space_group": "P2/m", "share_of_atoms": 0.143, "formation_energy_eV_per_atom": -0.341, "structure_is_by_analogy": true}, {"formula": "Co2HfIn", "space_group": "Fm-3m", "share_of_atoms": 0.104, "formation_energy_eV_per_atom": -0.302, "structure_is_from": "the Materials Project"}], "energy_above_that_mixture_meV_per_atom": 1}, "structure": {"cell": {"a": 7.5, "b": 3.243, "c": 9.102, "beta": 94.26}, "sites": [["Hf", "2m", 0.3012, 0, 0.5608], ["Zr", "2m", 0.3162, 0, 0.1534], ["Co", "2n", 0.4249, 0.5, 0.3663], ["In", "1b", 0, 0.5, 0], ["In", "2n", 0.04, 0.5, 0.3332], ["In", "2n", 0.3408, 0.5, 0.8561]], "relaxed_in": "r²SCAN", "before_relaxation": {"source": "a calculated one, made by putting other elements into a structure from the Materials Project or the Crystallography Open Database and relaxing it with the learned potential PET-OMat", "space_group": "P2/m", "cell": {"a": 7.522, "b": 3.301, "c": 9.094, "beta": 94.54}, "sites": [["Hf", "2m", 0.306, 0, 0.5624], ["Zr", "2m", 0.3117, 0, 0.1615], ["Co", "2n", 0.4216, 0.5, 0.3672], ["In", "1b", 0, 0.5, 0], ["In", "2n", 0.0373, 0.5, 0.3365], ["In", "2n", 0.3464, 0.5, 0.8601]]}}, "notes_on_the_results": {"notes": ["The formation energy is relative to hcp Hf, ω-Zr (lower in r²SCAN than its usual form), ferromagnetic fcc Co (lower in r²SCAN than its usual form) and tetragonal In."]}, "run_times": {"relaxation_and_ground_state": ["The learned potential PET-OMat, first guess at the structure, which DFT may not use (11 atoms): 8 s on 4 vCPUs (AMD EPYC).", "r²SCAN single point, 2 runs (11 atoms, spin-polarised): 26 s (48 k-points) and 57 s (400 k-points) on 4 vCPUs.", "r²SCAN relaxation, 2 runs (11 atoms, 180 k-points, spin-polarised, 5 steps): 25 to 65 s each on 16 vCPUs (AMD EPYC).", "r²SCAN single point (11 atoms, 216 k-points, light settings): 20 s on 4 vCPUs (AMD EPYC).", "r²SCAN single point, 21 runs (spin-polarised): from 13 s (11 atoms, 216 k-points, light settings) to 45 s (22 atoms, 108 k-points, light settings) on 16 vCPUs (AMD EPYC), summing to 11 min.", "r²SCAN relaxation (22 atoms, 96 k-points, spin-polarised, 4 steps): 49 s on 16 vCPUs (AMD EPYC).", "r²SCAN single point with band energies (22 atoms, 200 k-points, bands at 168 k-points, spin-polarised): 1.9 min on 16 vCPUs (AMD EPYC).", "r²SCAN single point with density of states (22 atoms, 54 k-points, 432-point k-mesh for the density of states, spin-polarised): 61 s on 16 vCPUs (AMD EPYC).", "r²SCAN+SOC single point with density of states (22 atoms, 54 k-points, 432-point k-mesh for the density of states): 4.2 min on 16 vCPUs (AMD EPYC).", "Together these used 5.4 vCPU-hours."]}}